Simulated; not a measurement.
{"formula": "NaIn2CrF6", "space_group": "Fm-3m", "property": "magnetic ground state among collinear orders", "method": {"name": "r²SCAN+U (U = 1 eV on Cr)", "program": "dft", "known_error": "On oxides and halides with a U in our tests, it told rightly whether a magnet has a net moment or is an antiferromagnet in 158 of 184, missed measured ordered moments by 0.3 μB on average, and gave an order to 10 of 11 that really have none. Its competing phases and elements may have used any of our builds. Put on one zero, their energies agreed within 0.13 meV per atom in nine of ten, but about one magnetic run in fifty ended in another state."}, "notes": ["The moments are spins alone, and a site's is that within a sphere whose radius is about 0.4 of its atom's shortest bond.", "In our tests on five chlorides and bromides, the gap in r²SCAN with a U was up to 1.5 eV too narrow. We have tested no fluoride, whose gap may be several eV too narrow."], "caution": "Some of these results are doubtful; see the notes after them.", "values": {"magnetic_order": "ferromagnetic", "kind_of_order_is_decided_in_this_method": false, "net_moment_μB_per_formula_unit": 3.0, "magnetisation_T": 0.23, "site_moments_μB": {"Cr": 2.41}, "list_of_orders": [{"order": "spins opposed in 2/3 of the Cr–Cr pairs at 5.95 Å", "energy_meV_per_magnetic_atom": -0.2}, {"order": "spins opposed in half of the Cr–Cr pairs at 5.95 Å", "energy_meV_per_magnetic_atom": -0.1}, {"order": "parallel spins", "energy_meV_per_magnetic_atom": 0}, {"order": "no moments", "energy_meV_per_magnetic_atom": 3845}]}, "structure": {"cell": {"a": 8.411}, "sites": [["Na", "4a", 0, 0, 0], ["In", "8c", 0.25, 0.25, 0.25], ["Cr", "4b", 0.5, 0.5, 0.5], ["F", "24e", 0.2716, 0, 0]], "relaxed_in": "r²SCAN+U (U = 1 eV on Cr)", "starting_structure": "a calculated one from the Alexandria database"}, "ground_state": {"method": "r²SCAN+U", "program": "dft", "energy_above_hull_meV_per_atom": 35}, "notes_on_the_results": {"notes": ["By their coarse meshes of k-points, the list's energies can be several meV off.", "The lowest orders that were compared lie within 1 meV per magnetic atom of each other, so in this method the crystal would order only below about 10 K, if at all, unless other pairs of spins couple more strongly.", "The magnetic order is undecided, since the lowest states are too close to rank with confidence. One of them has opposed spins and no net moment, and the values are for another.", "No state is clearly lower than this one, of those found from four collinear starts. The list's distances and energies, per Cr, are from rougher runs with fewer k-points, on the structure relaxed from parallel spins. With the full k-points, and relaxed only where that promised a gain, the best other state lies 0.2 meV per Cr lower. That is so slight that parallel spins are shown by convention. The gap depends on the order: in r²SCAN+U and on the same k-points, another state, with opposed spins and no net moment, has a gap that is 0.19 eV wider. In the rougher runs, an opposed order at −0.1 meV per Cr has a gap in r²SCAN+U that is 0.25 eV wider than parallel spins'. In the list, the state at +3845 is a metal."]}}